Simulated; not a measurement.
{"formula": "Cs2NaScH6", "space_group": "Fm-3m", "property": "spin–orbit splittings at the band edges", "method": {"name": "r²SCAN with spin–orbit coupling", "program": "dft", "known_error": "In our tests on 11 semiconductors with no atom heavier than tellurium, r²SCAN's split-off energies were typically 5% under the measured ones (in Carrier and Wei, arXiv:cond-mat/0403409), while its gaps are usually too narrow, and its spin splittings have had only one test against measurement (Sakano et al., arXiv:1205.3005)."}, "notes": ["The bands, and so the gap, were made self-consistent with spin–orbit coupling, with no atom moved.", "The crystal has an inversion, which with time reversal keeps every level twofold, so no band's spins are split.", "The remaining notes are on the crystal's structure and ground state.", "The gap in r²SCAN is typically 20 to 30% too narrow, by our tests."], "structure": {"cell": {"a": 9.003}, "sites": [["Cs", "8c", 0.25, 0.25, 0.25], ["Na", "4a", 0, 0, 0], ["Sc", "4b", 0.5, 0.5, 0.5], ["H", "24e", 0.2756, 0, 0]], "relaxed_in": "r²SCAN", "starting_structure": "a calculated one from the Open Quantum Materials Database"}, "values": {"r²SCAN_gap_without_the_coupling_eV": 3.33, "r²SCAN_gap_with_the_coupling_eV": 3.28, "valence_top_at": "X", "conduction_bottom_at": "X", "valence_spin_splitting_meV": 0, "valence_spin_splitting_coefficient_α_eV_Å": 0, "conduction_spin_splitting_meV": 0, "conduction_spin_splitting_coefficient_α_eV_Å": 0}, "ground_state": {"method": "r²SCAN", "program": "dft", "energy_above_hull_meV_per_atom": 21, "magnetic_order": "none"}, "notes_on_the_results": {"notes": ["Without the coupling, neither edge is a threefold level that lies clear of the other bands, so no split-off energy is given."]}, "run_times": {"this_property": ["r²SCAN+SOC single point with band energies (10 atoms, 4×4×4 k-mesh, with a search for the band edges over many further k-points): 5 s on 16 vCPUs (Intel Xeon)."]}}